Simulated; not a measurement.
{"formula": "HoRh", "space_group": "Pm-3m", "property": "relaxed structure and ground state", "method": {"name": "MS2", "program": "VASP 6.6.1", "in_general": "The crystal is relaxed with density functional theory in VASP, a plane-wave PAW code, using MS2, a meta-GGA functional, with spin. DFT starts from a learned potential's guess (PET-MAD or PET-OMat) where that lies near the starting structure, and from the starting structure too where the guess goes far. A few collinear magnetic orders are tried wherever a moment survives, and the relaxation keeps the starting symmetry unless such an order lowers it. All this is at 0 K, for perfectly ordered crystals, without zero-point energy, spin–orbit coupling, a Hubbard U or long-range dispersion forces. VASP gives the energies, forces and stresses, and our own optimiser moves the atoms and the cell, with the stress corrected for the finite cutoff. In our tests, runs on one structure settled in states up to 0.17 eV per atom apart, and volumes were up to 8% too small.", "caveats": ["Holding 4f in the core can leave false steps in formation energy against La and Lu, which keep it in the valence. We haven't measured them in MS2. A frozen 4f shell overstates the lanthanides' contraction. In our r²SCAN tests against measured cells, insulators' volumes were typically 2% too large with Pr or Nd and 1 to 2% too small with Dy to Tm, against 0.5% too large with Y, La or Lu.", "Our PAW files hold the 4f electrons of Ho in the core, as those of a trivalent ion, so its 4f moments and levels are left out unless a method treats that shell by name."]}, "notes": ["Ho is calculated as trivalent, with its 4f electrons held in the core, so their moment and levels are left out.", "Holding 4f in the core can leave false steps in formation energy against La and Lu, which keep it in the valence. We haven't measured them in MS2. A frozen 4f shell overstates the lanthanides' contraction. In our r²SCAN tests against measured cells, insulators' volumes were typically 2% too large with Pr or Nd and 1 to 2% too small with Dy to Tm, against 0.5% too large with Y, La or Lu."], "values": {"volume_Å3_per_atom": 19.02, "density_g_per_cm3": 11.69, "formation_energy_eV_per_atom": -0.839, "band_gap_eV": 0.0, "magnetic_order_without_4f_moments": "none"}, "structure": {"cell": {"a": 3.363}, "sites": [["Ho", "1a", 0, 0, 0], ["Rh", "1b", 0.5, 0.5, 0.5]], "relaxed_in": "MS2", "starting_structure": "a measured one from the Crystallography Open Database", "before_relaxation": {"space_group": "Pm-3m", "cell": {"a": 3.377}, "sites": [["Ho", "1a", 0, 0, 0], ["Rh", "1b", 0.5, 0.5, 0.5]]}}, "measured": ["Measured at an unlisted temperature: a = 3.377 Å (Chamard-Bois et al., Solid State Communications 10, 685, 1972; COD 1523385). The relaxed volume is 1.2% smaller."], "notes_on_the_results": {"notes": ["Relaxed HoRh: space group Pm-3m, 2 atoms in the primitive cell, 19.02 Å³ per atom, 11.69 g/cm³", "Neighbours: Ho has 8 Rh at 2.91 Å and 6 Ho at 3.36 Å. Rh has 8 Ho at 2.91 Å and 6 Rh at 3.36 Å.", "Formation energy: −0.839 eV per atom, from hcp Ho (space group P6_3/mmc) and fcc Rh (space group Fm-3m).", "Magnetism: no moments. No lower state came from starting with parallel spins. The first, coarse run had moments, which died in the relaxation. Ho's 4f moment is left out, since its 4f electrons are held in the core.", "Band gap (MS2): none, so it is a metal. The density of states at the Fermi level, averaged over about 0.1 eV, is 0.40 per eV per atom."]}, "run_times": {"this_calculation": ["VASP, MS2 single point, 3 runs (2 atoms, light settings): from 16 s (11×11×11 k-mesh) to 29 s (11×11×11 k-mesh, spin-polarised) on 4 vCPUs, summing to 62 s.", "The learned potential PET-OMat, finite-difference Hessian to precondition DFT's relaxation, 3 runs (2 atoms): 7 to 8 s each on 4 vCPUs (Intel Xeon), summing to 22 s.", "VASP, MS2 relaxation, 3 runs (2 atoms, 3 steps): from 66 s (2,916 k-points) to 2.2 min (1,372 k-points, spin-polarised) on 4 vCPUs, summing to 5.4 min.", "VASP, MS2 single point with band energies (2 atoms, 1,024 k-points, bands at 118 k-points): 45 s on 4 vCPUs (AMD EPYC).", "Together these used 30 vCPU-minutes."]}}